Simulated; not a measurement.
{"what": "The passage of one Cs atom through monolayer 1H-MoS₂ with one S vacancy in the upper face.", "series": ["Metals through monolayer 1H-MoS₂ with one S vacancy in the upper face (the metal changes)", "Cs through openings in monolayer 1H-MoS₂ (the opening changes)", "Cs through sheets with one chalcogen vacancy in the upper face (the sheet changes)"], "method": "Plane-wave PAW DFT in our DFT code, with a smooth cutoff about 450 eV, Gaussian smearing of 0.01 eV, a dipole correction and a search for lower electronic states at each minimum and top. Structures, and every value that names no other method, are from r²SCAN+rVV10 on Γ alone, at its own lattice constant. The values of HSE06+rVV10, rev-vdW-DF2, RPBE are single points at those structures, and not their own minima or saddles. HSE06's rVV10 has our DFT code's own fitted damping. RPBE has no dispersion. Each value under energies includes the change that r²SCAN+rVV10 gave on a Γ-centred 3×3 k-mesh. The periodic cell is neutral, with one guest, and the sheet free-standing, with no substrate, metal film or field. Energies are static, with no zero-point or thermal terms, and with collinear spin and no spin–orbit coupling.", "search": "The learned potential PET-MAD-S 1.6 proposed the structures: it dropped the atom on up to ten spots of each face (or of one, where they're alike) and put it at 16 random places in the sheet, all within 2.4 Å of the defect's middle, and relaxed 7 ways through, of which 2 had their minima relaxed in DFT. The minima and tops given here were then relaxed in r²SCAN+rVV10, with every atom free and the cell fixed, the tops by a climbing elastic band. The atom was also dropped into the widest channel in r²SCAN+rVV10 itself. The path is the lowest over all those hops, which may be joined through copies by symmetry. Hops that looked far lower than the highest weren't climbed. No path was tried on which the atom stays behind in place of one of the sheet's, so a lower route may exist.", "lab_check": "The barriers are unchecked, as we found no measured one for a metal's passage through a known opening. Against related measurements, mostly on supported sheets or bulk crystals, r²SCAN+rVV10 missed two of our marks. Taking a top under the free atom's energy plus 0.3 eV as passable, it gave 4 of 5 reported outcomes (3 of them inferred with DFT's help), but not the only one that was blocked, Au at bilayer silica. For K on graphene it gave a binding 46% (0.46 eV) stronger, and a height just over 7% lower, than those on graphite, against marks of 25% and 7%. It met our marks on 6 bond lengths in graphene's holes (1.2% off on average; 4 are EXAFS fits of N-doped carbon powders) and on adatoms' sites and magnetism (5 of 6 right, but not Co's site).", "known_errors": "The search can miss a lower path or minimum. A second one, with other random starts and twice the effort, moved 5 of 58 random cases' barriers by over 0.1 eV: one down by 0.4 eV (53%), and four up by 8 to 14%. Another learned potential led DFT to a barrier over 0.1 eV lower in 2 of 27 (by 4 to 5%), and to such a deeper minimum in 1 of 28 (by 7% of its binding). Cells about twice as large moved 10 barriers by 0.05 eV on average (1.5% of their mean, but 45% of the smallest), and their binding energies by up to 7%, though the cases that depend most on the k-mesh weren't among them. In 4 cases VASP, on the same structures, differed by up to 0.02 eV in the barrier (at most 8%) and up to 0.13 eV in the binding energy (29% of that one).", "definitions": "A minimum counts if the guest has pulled none of the sheet's atoms from its place and lies within 3.2 Å of the defect's axis, or else only where no other was found. A landing is the lowest such one that an atom dropped from that side relaxed into, which can lie within the sheet, or at which the proposed paths stopped at over 2.1 Å from the middle on that side, if the way from there has the same top. A barrier is the path's top over that landing, so it leaves out the energy to get away again afterwards. The binding energy is the free atom's and the empty sheet's, less that of the deepest minimum that counts, which needn't lie on the path. A height is over the sheet's middle plane, as that lies about the atom. The solid metal is bcc Cs.", "empty_sheet": {"cell": "Mo27S53", "unstrained_lattice_constant_A": 3.172, "faces_are_alike": false, "widest_straight_channel_radius_to_the_nuclei_A": 1.76, "cell_moment_muB": {"r²SCAN+rVV10": 0.0, "HSE06+rVV10": 0.0, "rev-vdW-DF2": 0.0, "RPBE": 0.0}, "highest_filled_and_lowest_empty_level_from_the_upper_vacuum_eV": {"r²SCAN+rVV10": [-6.08, -4.83], "HSE06+rVV10": [-6.37, -4.65]}, "about": "This is the lowest form that was found from starts near the plain cut. One whose atoms have hopped to other sites could be lower.", "largest_move_as_the_opening_relaxed_A": 0.1}, "free_atom_moment_muB": {"r²SCAN+rVV10": 1.0, "HSE06+rVV10": 1.0, "rev-vdW-DF2": 1.0, "RPBE": 1.0}, "energies": {"barrier_from_above_eV": {"r²SCAN+rVV10": 11.98, "HSE06+rVV10": 11.19, "rev-vdW-DF2": 11.53, "RPBE": 12.07}, "barrier_from_below_eV": {"r²SCAN+rVV10": 11.62, "HSE06+rVV10": 10.83, "rev-vdW-DF2": 11.17, "RPBE": 11.82}, "binding_energy_eV": {"r²SCAN+rVV10": 3.29, "HSE06+rVV10": 3.39, "rev-vdW-DF2": 2.88, "RPBE": 2.37}, "top_over_the_free_atom_eV": {"r²SCAN+rVV10": 8.69, "HSE06+rVV10": 7.79, "rev-vdW-DF2": 8.65, "RPBE": 9.7}, "deepest_minimum_over_the_solid_metal_eV": {"r²SCAN+rVV10": -2.52}, "top_over_the_solid_metal_eV": {"r²SCAN+rVV10": 9.46}, "deepest_minimum_over_an_adatom_on_the_perfect_sheet_eV": {"r²SCAN+rVV10": -1.12, "HSE06+rVV10": -1.22, "rev-vdW-DF2": -1.04, "RPBE": -0.99}, "top_over_an_adatom_on_the_perfect_sheet_eV": {"r²SCAN+rVV10": 10.86, "HSE06+rVV10": 9.97, "rev-vdW-DF2": 10.49, "RPBE": 11.08}}, "agreement": {"barrier_from_above": "The 4 functionals span 0.88 eV (7% of r²SCAN+rVV10's value), and agree on the sign.", "binding_energy": "The 4 functionals span 1.02 eV (31% of r²SCAN+rVV10's value), and agree on the sign.", "top_over_the_free_atom": "The 4 functionals span 1.91 eV (22% of r²SCAN+rVV10's value), and agree on the sign."}, "rates": {"about": "log₁₀ of the passages a second of an atom at the upper landing, by Arrhenius's law with an assumed, and not calculated, attempt frequency of 10¹³ per second. It leaves out getting away on the far side, and the atom's leaving by easier ways.", "at_100_C": {"r²SCAN+rVV10": -148.8, "HSE06+rVV10": -138.1, "rev-vdW-DF2": -142.7, "RPBE": -150.0, "spread_in_decades": 11.9}, "at_400_C": {"r²SCAN+rVV10": -76.7, "HSE06+rVV10": -70.8, "rev-vdW-DF2": -73.3, "RPBE": -77.4, "spread_in_decades": 6.6}}, "landing_from_above": {"height_A": 3.68, "nearest_neighbours_A": {"S": [3.67, 3.67, 3.71, 3.71, 3.72, 3.72], "Mo": [4.07, 4.11, 4.12]}, "guest_hirshfeld_moment_muB": 0.01, "guest_bader_charge_e": 0.88, "largest_move_of_a_sheet_atom_A": 0.08, "cell_moment_muB": {"r²SCAN+rVV10": 1.0, "HSE06+rVV10": 1.0, "rev-vdW-DF2": 1.0, "RPBE": 1.0}, "highest_filled_and_lowest_empty_level_from_the_upper_vacuum_eV": {"r²SCAN+rVV10": [-4.43, -3.85], "HSE06+rVV10": [-4.87, -3.65]}}, "landing_from_below": {"height_A": -4.38, "nearest_neighbours_A": {"S": [3.38, 3.39, 3.42]}, "guest_hirshfeld_moment_muB": 0.0, "guest_bader_charge_e": 0.91, "largest_move_of_a_sheet_atom_A": 0.08, "cell_moment_muB": {"r²SCAN+rVV10": 1.0, "HSE06+rVV10": 1.0, "rev-vdW-DF2": 1.0, "RPBE": 1.0}, "highest_filled_and_lowest_empty_level_from_the_upper_vacuum_eV": {"r²SCAN+rVV10": [-5.26, -4.66], "HSE06+rVV10": [-5.74, -4.46]}}, "top_of_the_path": {"height_A": -0.81, "nearest_neighbours_A": {"Mo": [2.63, 2.77, 2.8, 3.56, 3.58], "S": [2.65, 2.93, 2.93, 3.35, 3.4, 3.64, 3.65]}, "guest_hirshfeld_moment_muB": 0.03, "guest_bader_charge_e": 0.59, "sheet_bonds_opened": ["Mo–S from 2.37 to 5.26 Å"], "sheet_bonds_made": ["Mo–S from 4.06 to 2.54 Å", "Mo–S from 4.00 to 2.48 Å"], "largest_move_of_a_sheet_atom_A": 1.59, "cell_moment_muB": {"r²SCAN+rVV10": 1.0, "HSE06+rVV10": 1.0, "rev-vdW-DF2": 1.0, "RPBE": 1.0}, "highest_filled_and_lowest_empty_level_from_the_upper_vacuum_eV": {"r²SCAN+rVV10": [-5.41, -4.92], "HSE06+rVV10": [-5.86, -4.8]}, "energy_of_bending_the_sheet_alone_eV": 7.99}, "path": {"about": "From above to below, in r²SCAN+rVV10, without the finer mesh. Energies count from the landing from above, and the images' include the smearing's entropy.", "steps": [{"minimum_eV": 0.0, "height_A": 3.68, "nearest_neighbours_A": {"S": [3.67, 3.67, 3.71, 3.71, 3.72, 3.72], "Mo": [4.07, 4.11, 4.12]}}, {"hop": "climbed", "top_eV": 11.94, "images_height_A": [3.68, 3.09, 2.2, 0.8, -0.81, -2.17, -3.54, -4.01, -4.38], "images_eV": [0.0, 3.18, 6.62, 10.07, 11.94, 10.74, 6.4, 2.63, 0.36], "images_cell_moment_muB": [1.0, 1.0, 1.0, 1.0, 1.0, 1.0, 1.0, 1.0, 1.0]}, {"minimum_eV": 0.36, "height_A": -4.38, "nearest_neighbours_A": {"S": [3.38, 3.39, 3.42]}}], "crosses_this_far_from_the_axis_A": 0.7, "higher_paths_tops_eV": [14.25]}, "structures": {"about": "Cartesian positions in Å, from r²SCAN+rVV10, of the guest and of 24 of the sheet's atoms about its way.", "cell": [[14.276, 8.242, 0.0], [-14.276, 8.242, 0.0], [0.0, 0.0, 17.0]], "empty": ["Mo 3.14 -1.81 -0.03", "Mo 1.53 0.89 -0.08", "S 3.08 0.00 1.52", "S 3.16 0.02 -1.60", "S -4.75 2.74 1.57", "Mo -1.53 0.89 -0.08", "S 0.00 0.00 -1.65", "Mo -3.16 3.65 0.00", "S -1.54 2.67 1.52", "S -1.60 2.73 -1.60", "Mo 0.00 3.63 -0.03", "S 1.54 2.66 1.52", "S 1.60 2.73 -1.60", "Mo 3.16 3.65 0.00", "Mo -1.58 -4.56 0.00", "Mo -3.14 -1.81 -0.03", "S -1.54 -2.66 1.52", "S -1.56 -2.75 -1.60", "Mo 0.00 -1.77 -0.08", "S 1.54 -2.66 1.52", "S 1.56 -2.75 -1.60", "Mo -4.74 0.92 0.00", "S -3.08 0.00 1.52", "S -3.16 0.02 -1.60"], "landing_from_above": ["Cs -0.04 -0.01 3.57", "Mo 3.16 -1.83 -0.04", "Mo 1.51 0.88 -0.09", "S 3.06 -0.02 1.52", "S 3.17 0.01 -1.59", "S -4.74 2.74 1.56", "Mo -1.55 0.95 -0.13", "S -0.01 -0.01 -1.67", "Mo -3.17 3.66 0.00", "S -1.54 2.69 1.52", "S -1.61 2.78 -1.62", "Mo -0.01 3.65 -0.04", "S 1.52 2.66 1.52", "S 1.59 2.73 -1.59", "Mo 3.16 3.64 0.01", "Mo -1.57 -4.57 0.00", "Mo -3.15 -1.82 -0.03", "S -1.52 -2.67 1.50", "S -1.59 -2.76 -1.60", "Mo 0.05 -1.81 -0.13", "S 1.56 -2.68 1.52", "S 1.60 -2.78 -1.62", "Mo -4.74 0.92 0.00", "S -3.07 0.02 1.50", "S -3.19 0.00 -1.60"], "landing_from_below": ["Cs -1.63 0.89 -4.46", "Mo 3.15 -1.83 -0.03", "Mo 1.53 0.88 -0.07", "S 3.07 -0.02 1.53", "S 3.17 0.02 -1.59", "S -4.74 2.74 1.56", "Mo -1.55 0.95 -0.12", "S 0.00 -0.02 -1.64", "Mo -3.17 3.67 -0.01", "S -1.54 2.69 1.51", "S -1.60 2.79 -1.62", "Mo 0.00 3.65 -0.03", "S 1.52 2.67 1.53", "S 1.60 2.73 -1.59", "Mo 3.16 3.65 0.01", "Mo -1.58 -4.57 -0.01", "Mo -3.15 -1.83 -0.02", "S -1.52 -2.67 1.50", "S -1.59 -2.76 -1.60", "Mo 0.04 -1.82 -0.11", "S 1.56 -2.68 1.52", "S 1.60 -2.78 -1.62", "Mo -4.75 0.92 -0.01", "S -3.07 0.02 1.50", "S -3.20 -0.01 -1.60"], "top_of_the_path": ["Cs -0.83 0.45 -1.05", "Mo 3.37 -1.94 -0.17", "Mo 1.92 0.66 -0.52", "S 3.14 -0.11 1.34", "S 3.65 -0.14 -1.80", "S -4.62 2.67 1.60", "Mo -2.92 1.68 0.00", "S 1.07 -0.61 -2.55", "Mo -3.17 4.13 0.11", "S -1.57 2.92 1.53", "S -1.75 3.18 -1.60", "Mo 0.00 3.80 -0.08", "S 1.47 2.40 1.24", "S 1.56 2.77 -1.74", "Mo 3.11 3.58 -0.07", "Mo -1.55 -4.48 -0.07", "Mo -3.32 -1.90 -0.08", "S -1.34 -2.46 1.22", "S -1.63 -2.72 -1.74", "Mo 0.40 -1.98 -0.54", "S 1.66 -2.65 1.34", "S 1.95 -3.09 -1.81", "Mo -5.17 0.68 0.11", "S -3.33 -0.11 1.54", "S -3.66 -0.07 -1.60"]}, "run_times": ["relaxation with r²SCAN+rVV10 in our DFT code (3 atoms): 6 s on 8 vCPUs (AMD EPYC).", "starting structures, relaxed by the learned potential PET-MAD-S 1.6 (80 atoms): 50 s on 4 vCPUs (AMD EPYC).", "r²SCAN+rVV10 relaxations in our DFT code, with searches for lower electronic states, 23 runs (80 to 81 atoms): 90 to 227 s each on 16 vCPUs (AMD EPYC, Intel Xeon).", "a search for resting places and paths, by the learned potential PET-MAD-S 1.6 (81 atoms): 576 s on 8 vCPUs (AMD EPYC).", "r²SCAN+rVV10 climbing elastic band in our DFT code, with a search for lower electronic states at its top, 2 runs (81 atoms): 1,457 to 2,110 s each on 16 vCPUs (AMD EPYC, Intel Xeon).", "single points in our DFT code, with searches for lower electronic states, by r²SCAN+rVV10, rev-vdW-DF2, RPBE, 5 runs (1 to 81 atoms): 65 to 935 s each on 16 vCPUs (AMD EPYC).", "HSE06+rVV10 single point in our DFT code, started from r²SCAN+rVV10's, with searches for lower electronic states, 5 runs (1 to 81 atoms): 26 to 53 s each on one H200.", "single points in our DFT code, with searches for lower electronic states, by r²SCAN+rVV10 (80 atoms): 218 s on 16 vCPUs (AMD EPYC).", "r²SCAN+rVV10 relaxation of the solid metal in our DFT code (1 atoms): 25 s on 8 vCPUs (Intel Xeon)."]}